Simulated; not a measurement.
{"formula": "Rb3SmY2S6", "space_group": "C2/m", "property": "band gap", "method": {"name": "HSE06, without phonons or spin–orbit coupling", "program": "our DFT code", "known_error": "In our tests on six semiconductors with 4f electrons in the core, HSE06's gap was narrower than the measured one, mostly an edge of absorption, by 0.35 eV on average and by up to 0.6."}, "notes": ["HSE06's band edges were sought on its k-mesh, at points where the ground state's bands lie at or near their edges, and where its own levels pointed to a narrower gap. So a place that symmetry doesn't fix is usually taken from those bands, and is only rough.", "Real 4f levels can lie within the gap, and absorb light below it.", "Coordinates of k are in the reciprocal axes of the conventional cell.", "The remaining notes are on the crystal's structure and ground state.", "Sm is calculated as trivalent, with its 4f electrons held in the core, so their moment and levels are left out. Its PAW file is pslibrary's, regenerated with an added f projector that was set by agreement with VASP.", "Sm's empty 4f level may really lie below the conduction band, and narrow the gap."], "structure": {"cell": {"a": 7.058, "b": 12.225, "c": 7.969, "beta": 107.18}, "sites": [["Rb", "2a", 0, 0, 0], ["Rb", "4g", 0, 0.3342, 0], ["Sm", "2d", 0, 0.5, 0.5], ["Y", "4h", 0, 0.1667, 0.5], ["S", "4i", 0.2268, 0, 0.6951], ["S", "8j", 0.2342, 0.3309, 0.6953]], "relaxed_in": "r²SCAN+rVV10", "starting_structure": "a calculated one from the Alexandria database"}, "values": {"band_gap_eV": 3.22, "gap_type": "indirect", "valence_top_at": "Γ", "conduction_bottom_at": "zone-boundary point k = (0.5, 0.5, −0.5)", "least_direct_gap_eV": 3.58, "least_direct_gap_at": "near k = (0.49, 0.35, −0.47)"}, "ground_state": {"method": "r²SCAN+rVV10", "program": "our DFT code", "energy_above_hull_meV_per_atom": 1, "band_gap_eV": 2.61, "magnetic_order_without_4f_moments": "none"}, "run_times": {"this_property": ["Our DFT code, HSE06 single point with band energies (12 atoms, 30 k-points, bands at 5 k-points): 1.9 min on 16 vCPUs (Intel Xeon)."]}}